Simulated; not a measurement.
{"formula": "CeInSn2Br8", "space_group": "P2/m", "property": "Bader charges", "method": {"name": "r²SCAN+U (U = 1 eV on Ce), with Bader's analysis of the density", "program": "our DFT code", "known_error": "In our tests on over 100 crystals, our DFT code's and VASP's mean charges of an element differed by 0.01 e in the median, and by about 0.3 e at most, in perchlorates, where our DFT code's match a calculation with all the electrons."}, "notes": ["Sites are numbered by element in the order of the structure's list, and are given only where an element's atoms differ by 0.05 e or more.", "A Bader charge is not an oxidation state: in a salt it's usually smaller, and in an alloy it also counts how the atoms share the space.", "Our own script averages the atoms' charges, and gives any maximum of the density on a bond between two like atoms of a non-metal or metalloid to those atoms.", "The values leave out spin–orbit coupling.", "The remaining notes are on the crystal's structure and ground state.", "In our tests on UO₂, CeO₂ and CeF₃, the gap in r²SCAN+U was about 1 to 3 eV too narrow (against the measured gaps in Chen and Kaltsoyannis, J. Phys. Chem. C 126, 11426, 2022; Lukens et al., Chemical Science, 2023; and Itoh et al., Journal of Luminescence, 2009).", "r²SCAN+U can choose the wrong magnetic order, or give one to a crystal that really has none."], "caution": "The crystal's structure or ground state is in some doubt; see the notes after the results.", "structure": {"cell": {"a": 6.874, "b": 9.069, "c": 7.213, "beta": 91.01}, "sites": [["Ce", "1a", 0, 0, 0], ["In", "1b", 0, 0.5, 0], ["Sn", "2l", 0.5, 0.2563, 0.5], ["Br", "2m", 0.2422, 0, 0.6678], ["Br", "2n", 0.2719, 0.5, 0.635], ["Br", "4o", 0.2519, 0.2299, 0.1572]], "relaxed_in": "r²SCAN+U (U = 1 eV on Ce)", "starting_structure": "a calculated one from the Alexandria database"}, "values": {"mean_charges_e": {"Ce": 1.99, "In": 0.76, "Sn": 1.23, "Br": -0.65}, "charges_of_unlike_sites_e": {"Br1": -0.67, "Br2": -0.61, "Br3": -0.67}, "mean_basin_volumes_Å3": {"Ce": 21.4, "In": 30.9, "Sn": 24.8, "Br": 41.9}}, "ground_state": {"method": "r²SCAN+U", "program": "our DFT code", "energy_above_hull_meV_per_atom": 55, "magnetic_order": "ferromagnetic", "kind_of_order_is_decided_in_this_method": false}, "notes_on_the_results": {"notes": ["The basins leave out 3% of the cell, where the density is under 0.001 electrons per bohr³.", "The remaining notes are on the crystal's structure and ground state.", "The magnetic order is undecided, since the lowest states are too close to rank with confidence."]}, "run_times": {"this_property": ["Our DFT code, r²SCAN+U single point with Bader charges (12 atoms, 96 k-points, spin-polarised): 46 s on 16 vCPUs (Intel Xeon)."]}}